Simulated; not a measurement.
{"formula": "Ba3Fe2RuO9", "space_group": "P-3m1", "property": "magnetocrystalline anisotropy and orbital moments", "method": {"name": "r²SCAN with spin–orbit coupling, by second variation with a local stand-in for r²SCAN's exchange–correlation kernel in the spins' response", "program": "dft", "known_error": "On 20 ferromagnetic metals in our tests, given their measured structures and orders, it had the measured easy direction for 15 and the anisotropy constant within a factor of two for 10, but another order can reverse its sign."}, "notes": ["The finest k-mesh has 1,944 points, with 114 empty bands and a smearing of 0.1 eV.", "An element's sites are numbered as they come in the structure.", "The remaining notes are on the crystal's structure and ground state.", "r²SCAN+U can choose the wrong magnetic order, or give one to a crystal that really has none."], "caution": "The crystal's structure or ground state is in some doubt; see the notes after the results.", "values": {"anisotropy_constant_MJ_per_m3": null}, "structure": {"cell": {"a": 5.685, "c": 6.991}, "sites": [["Ba", "1a", 0, 0, 0], ["Ba", "2d", "1/3", "2/3", 0.3329], ["Fe", "2d", "1/3", "2/3", 0.8529], ["Ru", "1b", 0, 0, 0.5], ["O", "3e", 0.5, 0, 0], ["O", "6i", 0.1609, 0.8391, 0.6587]], "relaxed_in": "r²SCAN+U (U = 2.5 eV on Fe)", "starting_structure": "a calculated one from the Alexandria database"}, "ground_state": {"method": "r²SCAN+U", "program": "dft", "energy_above_hull_meV_per_atom": 7, "magnetic_order": "ferrimagnetic"}, "notes_on_the_results": {"notes": ["None of the figures below is given as a value, since it is an oxide or a halide that comes out as a metal, which is often false and then spoils the anisotropy.", "Spin–orbit coupling is added to the collinear state by second variation. In r²SCAN the spin moments within atomic spheres are Fe ±3.68; Ru 1.06; O2 0.12 and 0.03 μB. This calculation leaves out the U, so its moments and gap differ from the ground state's. The net spin moment gives μ₀M = 0.12 T. The magnetic atoms are taken to be those of Fe and Ru.", "The easy axis comes out as c. Spins at right angles to it, along a, cost 0.271 meV per magnetic atom more, so K = 0.67 MJ/m³, to within about 0.03 from the k-points and their smearing.", "Orbital moments within atomic spheres, in second variation, with the spins along c and then along a, and positive where parallel to the atom's spin: Fe 0.018 and 0.017; Ru −0.069 and −0.064; O2 −0.004 and −0.003 μB.", "In the calculated order, spins are opposed in all of the Fe–Fe pairs at 3.87 Å and in half of the Fe–Ru pairs at 4.11 Å. The real crystal's pattern can be another.", "The remaining notes are on the crystal's structure and ground state.", "The crystal lies 7 meV per atom above another structure of this formula, one built by analogy with a form of Ba₃Fe₂WO₉, in space group P6_3mc.", "In its magnetic order, a distortion shifts atoms by up to 0.01 Å, which is averaged out in the structure that is given.", "The ground state's Fermi level lies about 0.2 eV below a gap of about 0.6 eV, with 1 hole between them for every 15 atoms.", "The crystal comes out as a metal with its U, which suits insulators: a U favours moments, and an order of charges or orbitals that would open a gap can be missed.", "The ground state leaves out spin–orbit coupling, which is strong on Ru, and can change or remove the moments, and with them the order and any gap."]}, "run_times": {"this_property": ["r²SCAN single point with force-theorem magnetic anisotropy, 2 runs (15 atoms, 243 k-points, spin-polarised): 47 s and 3.1 min (1,944-point k-mesh for the non-self-consistent bands) on 16 vCPUs (AMD EPYC).", "pymatgen, Ewald sums of magnetic dipoles: 1 s on 4 vCPUs (Intel Xeon).", "Together these used 62 vCPU-minutes."]}}